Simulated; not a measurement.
{"formula": "Li3Ni(BO3)2", "space_group": "P-1", "property": "band gap", "method": {"name": "HSE06, without phonons or spin–orbit coupling", "program": "dft", "known_error": "In our tests on 44 magnetic insulators of 3d metals, HSE06 missed the measured gap, mostly an edge of absorption, by 0.7 eV on average, and was usually too wide."}, "notes": ["Whether the gap is direct is judged in the zone of the magnetic cell, which is twice as large as the crystal's primitive cell and folds its bands.", "Excitations within a partly filled d shell can absorb light far below this gap.", "The remaining notes are on the crystal's structure and ground state.", "r²SCAN+U can choose the wrong magnetic order, or give one to a crystal that really has none."], "structure": {"cell": {"a": 4.913, "b": 6.236, "c": 7.928, "alpha": 74.4, "beta": 89.25, "gamma": 89.57}, "sites": [["Li", "2i", 0.1725, 0.2609, 0.389], ["Li", "2i", 0.1776, 0.9612, 0.738], ["Li", "2i", 0.3227, 0.1012, 0.0716], ["Ni", "2i", 0.345, 0.4452, 0.7237], ["B", "2i", 0.1663, 0.6774, 0.0904], ["B", "2i", 0.3392, 0.8295, 0.427], ["O", "2i", 0.1178, 0.3305, 0.9088], ["O", "2i", 0.2066, 0.9939, 0.3139], ["O", "2i", 0.2195, 0.7193, 0.5874], ["O", "2i", 0.2966, 0.8372, 0.9697], ["O", "2i", 0.297, 0.5187, 0.2214], ["O", "2i", 0.3887, 0.2268, 0.6014]], "relaxed_in": "r²SCAN+U (U = 2.4 eV on Ni)", "starting_structure": "a calculated one from the Alexandria database"}, "values": {"band_gap_eV": 3.03, "gap_type": "direct", "least_direct_gap_eV": 3.03, "sizes_of_the_largest_moments_within_atomic_spheres_μB": {"Ni": 2.01, "O": 0.15}}, "ground_state": {"method": "r²SCAN+U", "program": "dft", "energy_above_hull_meV_per_atom": 79, "band_gap_eV": 1.72, "magnetic_order": "antiferromagnetic"}, "run_times": {"this_property": ["HSE06 single point with band energies (48 atoms, 3×3×3 k-mesh, bands at 7 k-points, spin-polarised): 1.9 min on 32 vCPUs (Intel Xeon)."]}}